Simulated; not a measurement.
{"formula": "CoZn15", "space_group": "P-6m2", "property": "electron–phonon coupling and superconductivity", "method": {"name": "An attempt at harmonic phonons and their coupling to the electrons by linear response in r²SCAN, without spin–orbit coupling, and then at the isotropic Eliashberg equations, with an assumed μ* of 0.13, the conventional value (arXiv:cond-mat/9604124), which we take at the phonons' root mean square energy", "program": "dft", "known_error": "In our tests on 39 superconductors it gave 0.3 to 5.5 times the measured transition temperature, and typically 1.3 times, on 20 its λ was typically 1.5 times the value inferred from experiment, and a few metals that hardly superconduct, or don't, got transitions of up to 12 K."}, "notes": ["The remaining notes are on the crystal's structure and ground state.", "r²SCAN puts the magnetic metals Cr, Fe and Co too low in energy beside many of their compounds, so one that has been made can seem unstable, most of all where that element is among its competing phases.", "r²SCAN can give a metal moments that are too large, or that the real one lacks, and can choose the wrong order."], "caution": "Some of these results are doubtful; see the notes after them.", "values": {"electron_phonon_coupling_lambda": null, "superconducting_temperature_K": null}, "structure": {"cell": {"a": 5.44, "c": 8.536}, "sites": [["Co", "1a", 0, 0, 0], ["Zn", "1b", 0, 0, 0.5], ["Zn", "2h", "1/3", "2/3", 0.2553], ["Zn", "3j", 0.4977, 0.5023, 0], ["Zn", "3k", 0.5022, 0.4978, 0.5], ["Zn", "6n", 0.8364, 0.1636, 0.2432]], "relaxed_in": "r²SCAN", "starting_structure": "a calculated one from the Alexandria database"}, "ground_state": {"method": "r²SCAN", "program": "dft", "energy_above_hull_meV_per_atom": 35, "magnetic_order": "ferromagnetic", "kind_of_order_is_decided_in_this_method": false}, "notes_on_the_results": {"notes": ["No value is given. The ground state has moments, which a run in PBEsol didn't keep, and this calculation is of the crystal without them.", "The run's numbers follow all the same. They may be far off.", "The DFT code relaxed the crystal again in r²SCAN, where its volume is 0.5% smaller. Linear response gave its harmonic phonons and their coupling to the electrons, on a mesh that stands for a supercell 16 Å wide. The electrons' smearing of 0.4 eV, with which the phonons were calculated, can hide a weak charge-density wave. For the sums over the Fermi surface, the phonons and their coupling were interpolated onto a much denser mesh.", "Coupling: λ = 0.27, with 0.25 states per eV per atom at r²SCAN's Fermi level. The phonons that couple have a logarithmic mean of 14.7 meV and a root mean square of 16.8 meV, so λ⟨ω²⟩ = 75 meV². That product goes inversely as the mass of the atoms that move, so it weighs light atoms most, and compares the strength of scattering only between crystals of like masses. The highest phonon is 28.7 meV.", "Phonons under 15.3 meV give half of λ. By wavevector, the 45% of the zone that couples most strongly gives half. The three lowest of the 48 branches give 11%. By the atoms that move, Co gives 0.02 and Zn gives 0.25.", "Transition: the isotropic Eliashberg equations give none down to 0.1 K with an assumed repulsion of μ* = 0.13, or even 0.10.", "The coupling makes the electrons 1 + λ = 1.27 times as heavy, and with that their heat capacity over the temperature is γ = 11.79 mJ/(mol K²) per formula unit. The bands alone give a plasma energy of E = 5.6 eV and a Fermi speed of v = 0.82 × 10⁶ m/s, in the mean over directions. With no isotropic transition, no gap, penetration depth or coherence length is given.", "With an eighth of the points on the mesh for the Fermi surface, λ comes out 2% lower. The full mesh's density of states is within 3% of the converged one. The phonons' own mesh wasn't refined. At q = (0.5, 0, 0) and q = (0.5, 0, 0.5) in the reciprocal axes of the cell that is given, where a distortion would double the primitive cell, the phonons are merely interpolated, so an instability there could be missed.", "The remaining notes are on the crystal's structure and ground state.", "The magnetic order is undecided, since the lowest states are too close to rank with confidence."]}, "run_times": {"this_property": ["r²SCAN single point, 2 runs (16 atoms): 16 s (75 k-points) and 57 s (486 k-points) on 4 vCPUs (Intel Xeon).", "r²SCAN relaxation (16 atoms, 245 k-points, 5 steps): 8 s on 16 vCPUs (AMD EPYC).", "r²SCAN DFPT electron–phonon coupling with its ground state, Boltzmann resistivity and Eliashberg equations (16 atoms, 144 k-points, 18-point q-mesh, 3,888-point fine k- and q-mesh): 37 min on 60 vCPUs (Intel Xeon).", "Together these used 38 vCPU-hours."]}}